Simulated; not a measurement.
{"formula": "YSi", "space_group": "Cmcm", "property": "shifts of the vibrations at Γ with pressure", "method": {"name": "harmonic modes at Γ, from force constants by perturbation theory in r²SCAN, in cells with 2% less and more volume, with the shape and atoms relaxed", "program": "The DFT code, with our own scripts for the modes and their slopes", "known_error": "In our only test on a metal, Sb, the slope was nearly twice the measured one, while in 14 insulators without moments, half of 62 measured slopes, all under 10 cm⁻¹ per GPa, were met within 0.4."}, "notes": ["A Grüneisen parameter is −d ln ν/d ln V, and a slope is that times the frequency over the bulk modulus, both at zero pressure and 0 K.", "In our tests, two codes' Grüneisen parameters differed by up to 0.15 for lines above 170 cm⁻¹, and mostly by up to 0.4 for those from 90 to 150, and none under 90 was compared. For a line near 90 cm⁻¹ that pressure softens fast, they were −5.9 and −4.4.", "The k-points can move a metal's low modes far: in our tests a denser mesh raised one by half in one metal, and made a large imaginary one real in another."], "caution": "Some of these results are doubtful; see the notes after them.", "values": {"highest_mode_slope_cm-1_per_GPa": 6.9, "highest_mode_gruneisen_parameter": 1.91, "least_gruneisen_parameter_of_modes_from_50_cm-1": 1.2, "modes": [{"frequency_cm-1": 155, "symmetry": "B1g", "allowed_in": "Raman", "gruneisen_parameter": 1.3, "slope_cm-1_per_GPa": 2.2, "kinetic_energy_and_motion": "Y 86%"}, {"frequency_cm-1": 156, "symmetry": "B3g", "allowed_in": "Raman", "gruneisen_parameter": 1.2, "slope_cm-1_per_GPa": 2.0, "kinetic_energy_and_motion": "Y 98%"}, {"frequency_cm-1": 168, "symmetry": "Ag", "allowed_in": "Raman", "gruneisen_parameter": 1.5, "slope_cm-1_per_GPa": 2.8, "kinetic_energy_and_motion": "Y 98%"}, {"frequency_cm-1": 229, "symmetry": "B2u", "allowed_in": "infrared", "gruneisen_parameter": 1.84, "slope_cm-1_per_GPa": 4.5, "kinetic_energy_and_motion": "Si 76%, Y 24%"}, {"frequency_cm-1": 250, "symmetry": "B1u", "allowed_in": "infrared", "gruneisen_parameter": 1.43, "slope_cm-1_per_GPa": 3.9, "kinetic_energy_and_motion": "Si 76%, Y 24%"}, {"frequency_cm-1": 286, "symmetry": "B1g", "allowed_in": "Raman", "gruneisen_parameter": 1.39, "slope_cm-1_per_GPa": 4.3, "kinetic_energy_and_motion": "Si 86%"}, {"frequency_cm-1": 291, "symmetry": "B3u", "allowed_in": "infrared", "gruneisen_parameter": 1.48, "slope_cm-1_per_GPa": 4.6, "kinetic_energy_and_motion": "Si 76%, Y 24%"}, {"frequency_cm-1": 334, "symmetry": "Ag", "allowed_in": "Raman", "gruneisen_parameter": 1.67, "slope_cm-1_per_GPa": 6.0, "kinetic_energy_and_motion": "Si 98%; stretches Si–Si"}, {"frequency_cm-1": 339, "symmetry": "B3g", "allowed_in": "Raman", "gruneisen_parameter": 1.91, "slope_cm-1_per_GPa": 6.9, "kinetic_energy_and_motion": "Si 98%; stretches Si–Si"}], "bulk_modulus_GPa": 93, "percent_change_of_axes_for_1_percent_of_volume": {"a": 0.32, "b": 0.35, "c": 0.33}}, "structure": {"cell": {"a": 4.287, "b": 10.561, "c": 3.84}, "sites": [["Y", "4c", 0, 0.1404, 0.25], ["Si", "4c", 0, 0.4244, 0.25]], "relaxed_in": "r²SCAN", "starting_structure": "a calculated one from the Materials Project"}, "ground_state": {"method": "r²SCAN", "program": "dft", "energy_above_hull_meV_per_atom": 0, "magnetic_order": "none"}, "notes_on_the_results": {"notes": ["If it's really a metal, free electrons largely hide the infrared lines.", "A separate calculation of its harmonic spectrum, by frozen waves, found no imaginary mode at its own wavevectors."]}, "run_times": {"this_property": ["r²SCAN relaxation in a fixed cell, 6 runs (4 atoms, 2,496 k-points): from 5 s (1 step) to 14 s (4 steps) on 16 vCPUs, summing to 67 s.", "r²SCAN DFPT Γ-point phonons with their ground state, 3 runs (4 atoms, 2,304 k-points): 69 s to 3.0 min each on 16 vCPUs, summing to 5.3 min.", "Together these used 1.7 vCPU-hours."]}}